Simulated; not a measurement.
{"formula": "UCu2Si2", "space_group": "I4/mmm", "property": "a calculation that gave no result", "of": {"calculation": "harmonic phonons", "settings": {"functional": "r2SCAN", "listed": true, "wide": true}}, "method": {"name": "harmonic phonons, for the crystal as relaxed in r²SCAN", "program": "dft"}, "notes": ["The remaining notes are on the crystal's structure and ground state.", "A partly filled 5f shell has several states in r²SCAN, and a calculation can end in one that is up to 0.1 eV per atom above the lowest, with another gap and another ranking of the magnetic orders. In our tests, r²SCAN's volumes for metals with moments on uranium ran from 4% too small to 7% too large.", "DFT can miss strong correlation in the 5f bands of uranium, so the real states at the Fermi level may be quite different.", "r²SCAN can give a metal moments that are too large, or that the real one lacks, and can choose the wrong order."], "caution": "Some of these results are doubtful; see the notes after them.", "structure": {"cell": {"a": 3.983, "c": 9.992}, "sites": [["U", "2a", 0, 0, 0], ["Cu", "4d", 0, 0.5, 0.25], ["Si", "4e", 0, 0, 0.3807]], "relaxed_in": "r²SCAN", "starting_structure": "a measured one from the Crystallography Open Database"}, "ground_state": {"method": "r²SCAN", "program": "dft", "energy_above_hull_meV_per_atom": 0, "magnetic_order": "antiferromagnetic"}, "notes_on_the_results": {"notes": ["The spectrum isn't settled, since in the runs for the forces the crystal didn't keep the energy or the gap with which it relaxed.", "The remaining notes are on the crystal's structure and ground state.", "The ground state's moments on uranium are the spins alone, without the orbital moments that spin–orbit coupling brings. The real moments on uranium, and their order, may be quite different, and in many such metals they vanish."]}, "run_times": {"this_calculation": ["r²SCAN single point (10 atoms, 1,024 k-points, spin-polarised): 33 s on 16 vCPUs (AMD EPYC)."]}}